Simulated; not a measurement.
{"formula": "KGaH2", "space_group": "Pnma", "property": "refractive index and optical absorption", "method": {"name": "r²SCAN by independent particles, moved to HSE06's gap, without excitons, local fields, phonons or spin–orbit coupling", "program": "dft", "known_error": "In our tests on 54 crystals with direct gaps over 1.2 eV, it missed the refractive index measured below the gap by 3% on average, while Abbe numbers were about a quarter too high, and absorption near the edge was often only half the measured."}, "notes": ["The onsets share the error of HSE06's gap. In our tests on 150 semiconductors to which it gave 1 to 4 eV, HSE06 missed the measured gap by 0.3 eV on average, and was up to about 1 eV too narrow in ionic ones.", "Coordinates of k are in the reciprocal axes of the conventional cell.", "The remaining notes are on the crystal's structure and ground state.", "The gap in r²SCAN is typically 20 to 30% too narrow, by our tests."], "values": {"refractive_index_at_long_wavelengths": 2.19, "electronic_permittivity": 4.8, "refractive_index_at_589_nm": 2.67, "refractive_index_at_589_nm_by_polarisation": {"along a": 2.05, "along b": 3.63, "along c": 2.02}, "birefringence_at_long_wavelengths": 0.671, "birefringence_at_589_nm": 1.604, "abbe_number": null, "onset_of_direct_absorption_at_1_per_μm_eV": 2.36, "onset_above_band_gap_eV": 0.06, "onset_of_direct_absorption_at_10_per_μm_eV": 2.39, "direct_absorption_at_589_nm_per_μm": 0, "efficiency_of_an_ideal_solar_cell_0.5_μm_thick_by_direct_absorption_percent": 14.7}, "structure": {"cell": {"a": 7.185, "b": 4.427, "c": 8.944}, "sites": [["K", "4c", 0.1245, 0.25, 0.1721], ["Ga", "4c", 0.065, 0.25, 0.538], ["H", "4c", 0.1007, 0.25, 0.7191], ["H", "4c", 0.2865, 0.25, 0.4852]], "relaxed_in": "r²SCAN", "starting_structure": "a guess, made by putting other elements into another crystal's structure, and relaxing or resizing it with learned potentials"}, "ground_state": {"method": "r²SCAN", "program": "dft", "energy_above_hull_meV_per_atom": 0, "magnetic_order": "none"}, "notes_on_the_results": {"notes": ["Every transition is moved up by 0.33 eV, which makes the least direct gap 2.36 eV, as in HSE06. The band gap in HSE06 is 2.30 eV, and without phonons nothing is absorbed between the two.", "The transition across r²SCAN's least direct gap, at a point near k = (0.45, 0, 0.01), is allowed: its Kane energy 2|p|²/m is 3.16 eV, as a mean over polarisations (0.00 along a, 9.5 along b and 0.00 along c). Several states lie at each end, and the Kane energy is summed over those at one end. Another strong transition lies only 0.05 eV higher, and isn't counted.", "Some polarisation reaches 1 per μm at 2.36 eV, and at 3.69 eV all of them do, a spread of 1.33 eV. By axis, it is first reached at 3.43 eV along a, 2.36 eV along b and 3.69 eV along c.", "Up to 9 eV, the mean ε₂, smoothed by 0.1 eV, has peaks of 7.9 at 2.6 eV, 6.1 at 5.2 eV and 5.9 at 6.1 eV.", "The mean index rises by 0.5256 from 656 to 486 nm, for an Abbe number of 3.2, which doesn't count, since the crystal absorbs at or near those wavelengths.", "Sunlight (AM1.5G) offers 9.0 mA/cm² above the band gap of 2.30 eV, of which a film 500 nm thick on a mirror, with no reflection at its front, absorbs 8.0 by direct transitions. With only the radiative loss of a perfect absorber with that gap, a film's efficiency would be 14.7%."]}, "run_times": {"this_property": ["HSE06 single point with band energies (16 atoms, 32 k-points, bands at 3 k-points): 12 s on 16 vCPUs (AMD EPYC).", "r²SCAN single point with independent-particle optics (16 atoms, 60 k-points, 30-point k-mesh for the optics, 105 bands, k·p interpolation between the k-points): 49 s on 4 vCPUs (Intel Xeon).", "r²SCAN single point with independent-particle optics (16 atoms, 60 k-points, 1 k-point for the optics, 25 empty bands): 14 s on 4 vCPUs (Intel Xeon).", "Together these used 7.4 vCPU-minutes."]}}